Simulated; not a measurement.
{"title": "Electromigration: the electrons' wind on Al as it jumps into a vacancy of Pt2Al3", "method": "Plane-wave PAW DFT, at 570 eV with a Fermi–Dirac smearing of 0.1 eV and no spin–orbit coupling, in a cell of 90 sites at the cold lattice. r²SCAN relaxed this named jump's ends, from shaken starts, and its path, by a nudged elastic band of five images that also tried three routes to the side, and searched its start and top for lower electronic states. Other routes through the crystal weren't searched here. On a spline through that band, and with no further relaxation, 9 images (half of them by symmetry) gave self-consistent Hamiltonians on 4×4×4 k-points, which the program projected on s, p and d orbitals on 2×2×2. The highest energy is that of a parabola through the top three. The wind is from our own script, and not from that program. It sets each Hamiltonian into the infinite crystal, solves for the scattered waves at the Fermi level (broadened by 0.06 eV) to all orders, fills them as a current would with one relaxation time for all, and sums their work on the atom and its yielding neighbours. Between images it interpolates the Hamiltonians by a cubic, and takes more points of that wherever the force peaks. PBEsol, RPBE and LAK take the same path, scaled to each one's own volume of the crystal, and start from the same spin state. This is a jump in the bulk, whereas atoms in a thin line mostly move along its boundaries and faces. LAK's energies aren't given.", "our tests": "From cells of 64 sites to ones of 108 or 125, r²SCAN's K changed by 1 to 11% for the own atoms of Al, Cu and Mo, by 9 µΩ·cm (over half of a value near zero) for Rh's, and by 40% for Ni in NiAl. From about 100 sites to twice as many, it changed by 7% for that jump and by 4% for one of Al in CuAl2. Twice as many images changed it by 2% or less for Mn in Cu and Nb in Al3Nb, by 3 and 12 µΩ·cm (17% and nearly all, of values near zero) for Ir in IrAl and Rh in RhSi, and by 6 to 48% for Co in Cu, Rh, Ir, W and Co2Si, whose electronic state seems to switch on the way. A band of 11 images changed it by at most 5% in five crooked jumps, and twice the broadening raised Mo's by 11%. On unrelaxed jumps in PBEsol, a rough second route through the program's own linear response gave the force at the top within about 15% in Cu and Al and 35% in Mo. The single relaxation time is untested, and matters most where electrons and holes nearly cancel.", "lab check": "This method missed its lab check. Against 14 firmly measured effective charges times resistivities, nearly all in noble or simple metals, the main method had the wrong sign in 1 (sodium, whose cold cell distorted), and erred by a factor of 1.7 on average, with a wrong sign counted as tenfold. Against 14 less certain ones it had the wrong sign in 4, and the factor was 3.3. In transition metals its sign was wrong in 3 of 4. Most measurements include the direct force, and laboratories differ severalfold. We found none for Ru, Mo, Rh, Ir, W or a compound.", "host": {"formula": "Pt2Al3", "structure": "space group P-3m1", "space group": "P-3m1 (164)", "a, b and c in r²SCAN, Å": [4.211, 4.211, 5.194]}, "jump": {"sites": "from the Al site 2d to another", "length, Å": 2.87, "in units of a, b and c": [0.33, 0.67, -0.29], "its path, in r²SCAN": "With its copies this jump leads only within layers. By itself it then carries matter only that way, so K along the jump needn't be that of the drift."}, "result": {"about": "K is the current's work over the whole jump, divided by the jump's length, the charge e and the current density. It's negative where the atom is pushed along the electrons' flow, towards the anode, and K over the metal's resistivity is the wind's part of this jump's effective charge Z*. The field's direct force isn't in it. An element's measured Z* combines all the jumps that carry it through the crystal, and a solute's also has the flow of vacancies around it.", "the wind's coefficient K, in µΩ·cm, for a current along the jump": {"r²SCAN": -81, "PBEsol": -72, "RPBE": -75, "LAK": -89}, "K with the Fermi level 0.05 eV lower and higher, in r²SCAN": [-84, -78], "direction": "As calculated, with the current along the jump, the wind pushes it along the electrons' flow in each method, and their range is 21% of their mean. K's real sign may be the opposite, since this method often had the wrong sign against the few, uncertain measurements in transition metals.", "K for other currents, over the jump's length in their direction, in r²SCAN": {"along c": -99, "across c": -73}, "the size of its mean force at 10 MA/cm², in r²SCAN, eV/µm": 0.081, "the highest energy over the start, with no current, eV": {"r²SCAN": 0.81, "PBEsol": 0.75, "RPBE": 0.71}, "rates": {"about": "The common logarithm of (kT/h) exp(−E/kT), per second, for this jump once the vacancy is there, with the highest energy as E. The prefactor is assumed, so it may be a power of ten or two off. In our tests, larger cells changed such barriers by up to 7%, or by up to about 2.5 powers of ten at 105 °C.", "105 °C": {"r²SCAN": 2.1, "PBEsol": 2.9, "RPBE": 3.4}, "400 °C": {"r²SCAN": 7.1, "PBEsol": 7.5, "RPBE": 7.8}}}, "along the path, in r²SCAN": {"the atom's progress along the jump at each image, Å": [0.18, 0.47, 0.78, 1.11, 1.44, 1.76, 2.09, 2.4, 2.7], "energy at each image, eV": [0.0, 0.13, 0.42, 0.7, 0.81, 0.7, 0.42, 0.13, 0.0], "K in each stretch between images, µΩ·cm": [-65, -77, -100, -121, -122, -100, -77, -65], "its nearest atoms in r²SCAN, Å": {"at the start": ["1 Pt at 2.48", "1 Pt at 2.54", "2 Pt at 2.72", "1 Pt at 2.77", "1 Al at 2.89", "1 Al at 2.90"], "at the top": ["2 Pt at 2.31"]}, "the whole defect's resistivity, µΩ·cm per at.%": {"by our script, with Ziman's formula, along the jump": {"at the start": 11.2, "at the middle image": 11.6}}}, "series": ["The electrons' wind on the host atoms in conductors for wiring"], "structures, in r²SCAN": {"crystal": {"primitive vectors, Å": [[4.2111, 0.0, 0.0], [-2.1056, 3.6469, 0.0], [0.0, 0.0, 5.194]], "atoms, Å": ["Al 0 0 0", "Al 0 2.4313 3.3609", "Al 2.1056 1.2156 1.8331", "Pt 0 2.4313 0.8637", "Pt 2.1056 1.2156 4.3303"], "supercell, in primitive vectors": [[0, 3, 0], [-3, 0, 0], [1, 2, 2]]}, "the jump's two sites, Å": [[0.0, 2.4313, 3.3609], [0.0, 4.8626, 1.8331]], "the atom and its nearest at the start, from its first site": ["Al 0 0.17 -0.059", "Pt 0 -0.084 -2.53", "Pt 0.001 2.433 1.101", "Pt -2.106 -1.207 0.972", "Pt 2.106 -1.206 0.972", "Pt -0.001 -0.023 2.705", "Al 2.084 -1.213 -1.518", "Al -2.087 -1.213 -1.519", "Al -2.108 1.215 1.832", "Al 2.108 1.215 1.834", "Al 0 -2.423 1.802", "Al -1.959 3.563 -0.059", "Al 1.966 3.567 -0.056", "Al 2.056 1.244 -3.232", "Al -2.057 1.245 -3.232", "Al -4.207 0.003 0", "Al 4.21 0.004 0", "Al 0 -2.436 -3.375", "Al -2.111 -3.643 0.001", "Al 2.112 -3.643 0.002", "Al -0.001 2.432 3.679"], "the atom and its nearest at the top, from its first site": ["Al -0.001 1.216 -0.764", "Pt -0.001 -0.093 -2.665", "Pt 0.001 2.525 1.137", "Al -2.026 3.626 -0.027", "Al 2.026 -1.194 -1.501", "Al -2.032 -1.195 -1.502", "Al 2.032 3.626 -0.026", "Al -2.083 1.195 1.796", "Al 2.083 1.237 -3.324", "Al 2.083 1.194 1.797", "Al -2.084 1.238 -3.325", "Pt 0.001 2.445 -4.22", "Pt -0.001 -0.014 2.692", "Pt -2.162 -1.235 0.984", "Pt 2.162 3.666 -2.512", "Pt -2.165 3.667 -2.512", "Pt 2.165 -1.236 0.984", "Al -0.001 4.81 -3.243", "Al 0.001 -2.379 1.715"]}, "run_times": ["r²SCAN relaxation of the perfect crystal (5 atoms): 20 s on 8 vCPUs (Intel Xeon).", "r²SCAN relaxations and nudged elastic band in the DFT code (89 atoms): 1,890 s on 16 vCPUs (AMD EPYC 9R45).", "r²SCAN single points along a jump, with their models in local orbitals, in the DFT code (89 atoms): 1,954 s on 16 vCPUs (Intel Xeon 6975P-C).", "PBEsol stresses of the perfect crystal, for its volume, in the DFT code (5 atoms): 37 s on 8 vCPUs (AMD EPYC).", "PBEsol single points along a jump, with their models in local orbitals, in the DFT code (89 atoms): 1,343 s on 16 vCPUs (Intel Xeon 6975P-C).", "RPBE stresses of the perfect crystal, for its volume, in the DFT code (5 atoms): 38 s on 8 vCPUs (AMD EPYC).", "RPBE single points along a jump, with their models in local orbitals, in the DFT code (89 atoms): 1,652 s on 16 vCPUs (Intel Xeon 6975P-C).", "LAK stresses of the perfect crystal, for its volume, in the DFT code (5 atoms): 61 s on 8 vCPUs (AMD EPYC).", "LAK single points along a jump, with their models in local orbitals, in the DFT code (89 atoms): 2,412 s on 16 vCPUs (AMD EPYC 9755).", "r²SCAN residual resistivity in the DFT code (89 atoms): 409 s on 16 vCPUs (Intel Xeon 6975P-C)."]}